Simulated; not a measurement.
{"formula": "ZrFe2Si2", "space_group": "I4/mmm", "property": "magnetic moments under pressure", "method": {"name": "r²SCAN, from cells of slightly less and more volume with the shape and atoms relaxed, at 0 K", "program": "dft", "known_error": "In our tests of r²SCAN on three strongly magnetic metals, the net moment's fall with pressure was within 12% of the measured one in two of them, but three times too small in YFe₂, and in 29 crystals whose d ln m/d ln V was 1 or more, another meta-GGA found no magnetic order in half, and typically differed by a factor of two in the rest."}, "notes": ["The remaining notes are on the crystal's structure and ground state.", "r²SCAN can give a metal moments that are too large, or that the real one lacks, and can choose the wrong order."], "caution": "The crystal's structure or ground state is in some doubt; see the notes after the results.", "structure": {"cell": {"a": 3.676, "c": 10.563}, "sites": [["Zr", "2a", 0, 0, 0], ["Fe", "4d", 0, 0.5, 0.25], ["Si", "4e", 0, 0, 0.3912]], "relaxed_in": "r²SCAN", "starting_structure": "a calculated one from the Materials Project"}, "values": {"log_moment_slope_with_log_volume": 0.76, "hydrostatic_bulk_modulus_GPa": 160}, "ground_state": {"method": "r²SCAN", "program": "dft", "energy_above_hull_meV_per_atom": 0, "magnetic_order": "antiferromagnetic"}, "notes_on_the_results": {"notes": ["With 2% less and more volume (steps of 0.02 in ln V), and the shape and atoms relaxed, in the same magnetic order, the pressure changes by +3.35 and −3.07 GPa, which is a bulk modulus of 160 GPa. Each 1% of volume changes a by 0.34% and c by 0.32%.", "The integral of the spin density's size, which is 1.14 μB per atom, changes by −1.54% when squeezed and by +1.51% when stretched, so d ln m/d ln V is 0.76.", "The remaining notes are on the crystal's structure and ground state.", "The crystal's relaxation moved far from the starting structure."]}, "run_times": {"this_property": ["r²SCAN relaxation in a fixed cell, 5 runs (10 atoms, 588 k-points, spin-polarised): from 19 s (2 steps) to 71 s (3 steps) on 16 vCPUs, summing to 3.1 min."]}}